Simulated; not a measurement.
{"film": "amorphous In–Ga–Zn oxide (In:Ga:Zn = 2:3:1)", "defect": "an oxygen vacancy", "method": "Plane-wave PAW DFT in VASP 6.6.1, with the potentials In_d, Ga_d_GW, Zn, O and H, at 450 eV, in a periodic amorphous cell of about 72 metal atoms, made self-consistent at the one k-point (¼, ¼, ¼). Each run begins with a rough one in PBEsol, which in a charged cell gives a BRMIX warning, as it starts from neutral atoms. Every run is a single point at a structure that r²SCAN relaxed in our DFT code, in a cell that a learned potential had quenched. A defect's structure is a minimum from a search about one site. It needn't be the lowest there, nor its charge the stable one. The cell has one defect for about 100 O, and a uniform background cancels any charge. Its O are matched to the perfect film's by the least movement, which also names any vacant site, and a distance from the defect is from the nearest of that site and its H. r²SCAN and LAK are meta-GGAs, and HSE06 is a screened hybrid. A shift is a core electron's binding energy, as XPS sees it, less its element's mean in the perfect cell. An initial-state shift has no hole, and is that of the depth of r²SCAN's 1s level, for the metals too. A shift with the hole comes from the cost in total energy of taking an electron from one atom's O 1s, In 3d, Ga 2p or Zn 2p shell and out of the cell, while the valence electrons relax, without spin, and the atoms and the other core electrons are held. That cost less the 1s level's depth is set against its mean over eight O, or two atoms of that metal, drawn at random from the perfect cell, and the difference is added to the initial-state shift. A defect's cell is aligned with the perfect one on the levels of the half of the atoms that lie furthest from the defect. The atoms described are any hydroxyl's O, the nearest metal to any H on metal and, where electrons are trapped, the nearby metal or pair of metals whose spheres gain most s electrons in r²SCAN. Beside an H, those must also match the metals that hold the electrons in our DFT code. If that leaves no O or no metal, the most changed one is added, which is that within 4 Å whose 1s level the defect moves most, up or down. In, Ga and Zn count as bonded to O within 2.65, 2.35 and 2.5 Å, and to H within 2.45, 2.2 and 2.25, and H to O within 1.3.", "film's_making": "The film is modelled by 8 cubic, periodic and stoichiometric cells of 174 atoms, with no surface and no hydrogen of their own. A learned potential cooled each from a melt, at 10 K/ps from 1,900 to 700 K, at no pressure. r²SCAN relaxed the cells to zero pressure, though a cube keeps a shear stress of about 1 GPa, and aged them: it put a vacancy (neutral, and +2) or a proton at each O, or a hydride beside each metal atom, relaxed, undid that and relaxed again, and kept any form that was over 0.04 eV lower with no O–O or metal–metal bond. A wider search can still find lower ones. A sputtered or ALD film isn't made so, and its structure may differ.", "known_errors": "An initial-state shift can have the wrong sign beside a defect: in our first 450 or so defects, r²SCAN's hole added 0.4 to 1.0 eV at a hydroxyl, and took 0.3 to 1.0 eV from a metal with trapped electrons, 0.2 ± 0.1 from a hydride's metal and 0.1 ± 0.2 from an O beside a vacancy. Beside a charged defect that was alone, with no free carriers, the shifts would be roughly 0.2 eV higher for each positive charge and lower for each negative one, which can be 100% of them, and that isn't added. The few drawn atoms leave the zero of the shifts with a hole unsure by about 0.04 eV, or 8% of a shift of 0.5 eV. In five defects' cells, a cutoff of 600 eV or four k-points moved r²SCAN's shifts by at most 0.01 eV, or 2% of their mean size. Between gases, such shifts were within about 5% of those of PySCF with all electrons, though each metal had only two or three gases. No larger cell was tried, and no second code has repeated a film.", "lab_check": "Against hydroxyls' measured O 1s shifts in eight crystalline hydroxides and oxyhydroxides, r²SCAN's were 14% (0.16 eV) off on average, mostly too small, which passes our bar of 25%. LAK's and HSE06's were 12% off. In amorphous InGaZnO₄, ZnGa₂O₄ and ZnAl₂O₄, seven separations of O 1s from a metal's line, less the same in that metal's own oxide, were 92% (0.23 eV) off in r²SCAN, which misses that bar, though the sources themselves scatter by 0.1 to 0.3 eV. The shifts of metal–metal bonds in GaSe and InSe had the right sign and were 33% too small, but are too few for a test. No shift at a vacancy or a hydride was checked.", "series": "XPS shifts: oxygen vacancies in amorphous In–Ga–Zn oxide (In:Ga:Zn = 2:3:1)", "cell": {"name": "cell 3, site 137", "atoms_with_no_defect": "In24 Ga36 Zn12 O102", "side_Å": 12.95, "film's_density_g/cm³": 5.81}, "charge": "0", "metals_about_the_vacant_site_in_the_perfect_film": "InGaZn2", "atoms_within_4_Å_of_the_defect_or_described_below,_by_their_numbers_in_this_cell,_xyz_in_Å": "the vacant site: 0.00 0.00 0.00; Ga 36: 0.34 -0.80 0.94; Zn 69: -1.02 1.39 0.39; Zn 65: 1.45 1.27 0.27; O 170: -0.78 -1.86 -0.13; In 14: -0.61 -1.19 -2.04; O 123: -2.30 0.32 1.40; O 122: 1.79 -1.90 0.91; O 109: 0.25 -0.52 2.86; O 97: -1.89 2.30 -1.16; In 21: -2.80 -1.64 0.48; O 132: 1.61 -1.68 -2.32; O 113: 3.23 0.66 0.07; O 117: 1.10 3.10 -0.26; O 164: -0.66 0.43 -3.23; O 152: -2.91 -0.65 -1.56; O 128: 1.56 2.05 2.23; O 95: -1.32 3.06 1.37; Ga 30: -3.34 1.20 -1.42; In 11: 3.64 -1.37 0.23; O 104: -2.24 -2.18 2.36", "atoms": [{"line": "O 1s of atom 104", "is": "the most changed O within 4 Å", "neighbours_(and_how_many_O_each_metal_has)": "Ga at 1.80 Å (5 O), In at 2.03 Å (6 O), In at 2.11 Å (6 O)", "from_the_defect_Å": 3.92, "in_the_perfect_film": "Ga at 1.88 Å (5 O), Ga at 1.97 Å (5 O), In at 2.14 Å (6 O), In at 2.26 Å (6 O)", "moved_from_there_Å": 0.7, "initial-state_shift_in_r²SCAN_eV": -1.21, "of_which_the_change_from_the_perfect_film_eV": -1.23, "shift_with_the_hole_eV": {"r²SCAN": -1.06, "LAK": -1.08, "HSE06": -1.08}}, {"line": "Ga 2p of atom 36", "is": "a metal with a share of the trapped electrons", "neighbours": "O at 1.82, 1.88 and 1.94 Å; nearest metal Zn at 2.45 Å", "from_the_defect_Å": 1.28, "in_the_perfect_film": "O at 1.81, 1.91, 1.97, 1.99 and 2.02 Å; nearest metal In at 3.01 Å", "moved_from_there_Å": 0.76, "s_electrons_gained_in_r²SCAN": 0.1, "initial-state_shift_in_r²SCAN_eV": 0.19, "of_which_the_change_from_the_perfect_film_eV": -0.04, "shift_with_the_hole_eV": {"r²SCAN": -0.26, "LAK": -0.29, "HSE06": -0.26}}, {"line": "Zn 2p of atom 65", "is": "a metal with a share of the trapped electrons", "neighbours": "O at 1.89, 1.95 and 2.11 Å; nearest metal Ga at 2.45 Å", "from_the_defect_Å": 1.95, "in_the_perfect_film": "O at 1.86, 1.95, 1.98 and 2.08 Å; nearest metal Zn at 2.85 Å", "moved_from_there_Å": 0.12, "s_electrons_gained_in_r²SCAN": 0.08, "initial-state_shift_in_r²SCAN_eV": 0.89, "of_which_the_change_from_the_perfect_film_eV": 0.89, "shift_with_the_hole_eV": {"r²SCAN": 0.04, "LAK": -0.06, "HSE06": -0.01}}], "other_atoms_within_4_Å": {"columns": "the atom (and its neighbours), its distance from the defect in Å, its initial-state shift in r²SCAN, and the change in that from the perfect film, in eV", "rows": ["Zn 69 (3 O, was 4 O) 1.77 0.60 0.74", "O 170 (In2Ga, was In2Ga2) 2.02 0.00 -0.30", "In 14 (5 O, was 6 O) 2.44 0.36 -0.11", "O 123 (In3Zn) 2.72 -0.35 -0.18", "O 122 (In2Ga) 2.77 -0.36 0.02", "O 109 (InGa3) 2.92 0.49 -0.02", "O 97 (In2GaZn, was InGaZn) 3.20 -0.24 0.09", "In 21 (6 O) 3.28 -0.72 -0.83", "O 132 (InGa2, was In2Ga2) 3.28 0.41 -0.36", "O 113 (InZn2) 3.30 -0.28 0.03", "O 117 (InGaZn) 3.30 -0.04 -0.01", "O 164 (In2Ga) 3.32 -0.06 0.09", "O 152 (In2Ga2) 3.36 0.64 -0.18", "O 128 (InGa2Zn) 3.41 0.54 -0.13", "O 95 (In2Zn2) 3.60 -0.32 0.03", "Ga 30 (4 O, was 5 O) 3.82 -0.07 -0.10", "In 11 (4 O, was 5 O) 3.90 0.27 -0.10"]}, "initial-state_shifts_in_r²SCAN_of_the_cell's_101_O": {"mean_change_from_the_perfect_film_of_the_13_within_4_Å_eV": -0.17, "greatest_eV": {"here": 0.8, "at_the_same_sites_in_the_perfect_film": 0.82}, "number_over_+0.8_eV": {"here": 1, "at_the_same_sites_in_the_perfect_film": 3}}, "mean_seconds_for_one_hole_on_16_vCPUs,_with_the_last_two_starting_from_r²SCAN's_orbitals": {"the start in PBEsol": 311, "r²SCAN": 468, "LAK": 632, "HSE06": 3147}, "run_times": ["r²SCAN ground state, with core levels and field gradients, in VASP, 2 runs (173 to 174 atoms): 784 to 806 s each on 16 vCPUs (AMD EPYC, Intel Xeon).", "single points with a core hole in r²SCAN, then LAK, then HSE06, in VASP, 3 runs (173 atoms): 3,674 to 5,306 s each on 16 vCPUs (AMD EPYC).", "LAK ground state, with core levels and field gradients, in VASP (173 atoms): 886 s on 16 vCPUs (AMD EPYC).", "HSE06 ground state, with core levels and field gradients, in VASP (173 atoms): 3,027 s on 16 vCPUs (Intel Xeon)."]}